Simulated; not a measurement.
{"formula": "NdPt2", "space_group": "Fd-3m", "property": "plasma frequency and Fermi velocity", "method": {"name": "r²SCAN", "program": "Our DFT code and BoltzTraP2 26.3.1", "known_error": "In our tests on 28 metals, its plasma frequencies missed the measured ones by 13% in the median and were mostly too high, most of all in the magnets Fe and FeSn, at 1.7 and 2.6 times the measured."}, "notes": ["BoltzTraP2 interpolated the bands from 413 irreducible k-points. The sums over the Fermi surface are at 300 K, without spin–orbit coupling. The plasma frequency is Drude's, unscreened. All electrons are taken to have one mean free path λ, which isn't calculated. Correlations that make electrons heavier are left out.", "The remaining notes are on the crystal's structure and ground state.", "Nd is calculated as trivalent, with its 4f electrons held in the core, so their moment and levels are left out. Its PAW file is pslibrary's, regenerated with an added f projector that was set by agreement with VASP.", "The ground state's values with spin–orbit coupling are our DFT code's without it, plus the changes that VASP finds in r²SCAN, since our DFT code can't add it with our PAW files that hold 4f electrons in the core."], "values": {"plasma_frequency_eV": 3.36, "rms_fermi_velocity_1e5_m_per_s": 5.62, "resistivity_times_mean_free_path_1e-16_ohm_m2": 25.0}, "structure": {"origin_choice": 2, "cell": {"a": 7.757}, "sites": [["Nd", "8a", 0.125, 0.125, 0.125], ["Pt", "16d", 0.5, 0.5, 0.5]], "relaxed_in": "r²SCAN", "starting_structure": "a measured one from the Crystallography Open Database"}, "ground_state": {"method": "r²SCAN", "program": "our DFT code", "energy_above_hull_meV_per_atom": 0, "magnetic_order_without_4f_moments": "none"}, "notes_on_the_results": {"notes": ["On their own k-mesh, these sums have 0.27 states per eV and atom at the Fermi level."]}, "run_times": {"this_property": ["Our DFT code, r²SCAN single point with band energies, 6 runs (6 atoms, 7×7×7 k-mesh): from 8 s (bands at 35 k-points) to 19 s (bands at 320 k-points) on 4 vCPUs (AMD EPYC), summing to 85 s.", "Our DFT code, r²SCAN single point with band energies (6 atoms, 7×7×7 k-mesh, bands at 413 k-points): 8 s on 16 vCPUs (AMD EPYC).", "BoltzTraP2, band interpolation and Boltzmann transport, 4 runs (6 atoms, 6 bands): from 6 s (165 irreducible k-points) to 10 s (413 irreducible k-points) on 4 vCPUs (AMD EPYC), summing to 30 s.", "Together these used 9.8 vCPU-minutes."]}}